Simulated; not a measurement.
{"formula": "LaYMn4Si4", "space_group": "P4/mmm", "property": "plasma frequency and Fermi velocity", "method": {"name": "r²SCAN", "program": "The DFT code and BoltzTraP2 26.3.1", "known_error": "In our tests on 28 metals, its plasma frequencies missed the measured ones by 13% in the median and were mostly too high, most of all in the magnets Fe and FeSn, at 1.7 and 2.6 times the measured."}, "notes": ["BoltzTraP2 interpolated the bands from 1020 irreducible k-points. The sums over the Fermi surface are at 300 K, without spin–orbit coupling. The plasma frequency is Drude's, unscreened. All electrons are taken to have one mean free path λ, which isn't calculated. Correlations that make electrons heavier are left out.", "These are the figures of the magnetic order that is given, and can change much with that order.", "The remaining notes are on the crystal's structure and ground state.", "r²SCAN can give a metal moments that are too large, or that the real one lacks, and can choose the wrong order.", "r²SCAN's large moments on Mn made several metals' volumes over 5% too large in our tests."], "values": {"plasma_frequency_eV": 1.61, "rms_fermi_velocity_1e5_m_per_s": 1.77, "resistivity_times_mean_free_path_1e-16_ohm_m2": 37.7, "lowest_plasma_frequency_eV": 1.5, "highest_plasma_frequency_eV": 1.66, "resistivity_times_mean_free_path_along_best_axis_1e-16_ohm_m2": 34.4, "resistivity_times_mean_free_path_along_worst_axis_1e-16_ohm_m2": 46.6}, "structure": {"cell": {"a": 4.09, "c": 10.56}, "sites": [["La", "1a", 0, 0, 0], ["Y", "1d", 0.5, 0.5, 0.5], ["Mn", "4i", 0, 0.5, 0.2571], ["Si", "2g", 0, 0, 0.3867], ["Si", "2h", 0.5, 0.5, 0.1218]], "relaxed_in": "r²SCAN", "starting_structure": "a calculated one from the Materials Project"}, "ground_state": {"method": "r²SCAN", "program": "dft", "energy_above_hull_meV_per_atom": 4, "magnetic_order": "antiferromagnetic"}, "notes_on_the_results": {"notes": ["The plasma frequency is 1.66 eV in the ab plane and 1.50 along c, with a root mean square of 1.61. On their own k-mesh, these sums have 0.56 states per eV and atom at the Fermi level.", "The resistivity times λ is 34.4 × 10⁻¹⁶ Ω m² in the ab plane and 46.6 along c, with a harmonic mean of 37.7."]}, "run_times": {"this_property": ["r²SCAN single point with band energies, 11 runs (20 atoms, 324 k-points, spin-polarised): from 32 s (bands at 40 k-points) to 96 s (bands at 429 k-points) on 16 vCPUs (AMD EPYC), summing to 13 min.", "BoltzTraP2, band interpolation and Boltzmann transport, 5 runs (20 atoms, 24 bands): from 4 s (40 irreducible k-points) to 12 s (1,020 irreducible k-points) on 4 vCPUs, summing to 30 s.", "Together these used 3.5 vCPU-hours."]}}